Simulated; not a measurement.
{"film": "amorphous In–Ga–Zn oxide (In:Ga:Zn = 1:3:2)", "defect": "one added H", "series": "Added H atoms in amorphous In–Ga–Zn oxide (In:Ga:Zn = 1:3:2), from site to site", "method": "Plane-wave PAW DFT in our DFT code, at the one k-point (¼, ¼, ¼) and at the film's own fixed lattice. r²SCAN found the structures, with the middle of a smooth cutoff at 330 eV in the searches and then at 540 eV. HSE06, DD-PBE0 and HISS are single points at those structures, at 510 eV. DD-PBE0 has 1/ε∞ = 0.294 of exact exchange, by the film's calculated ε∞, and HISS is a double range-separated hybrid. An even number of electrons was relaxed without spin, and then tested for a lower magnetic state in r²SCAN, but in the hybrids only at saddles with a narrow gap. \"HSE06, relaxed\" is no single point, but has each structure converged again in HSE06. At each charge DFT relaxed starting structures about the site, and for a full shell that stayed there a learned potential proposed more. The lowest form at the site was taken, which needn't be the lowest in the cell. Where hops were searched, it then settled, step by step, into any lower minimum that it reaches with its electrons kept, either over less than 0.2 eV or, if that minimum is no hop away, by a way no higher than its lowest hop. Values are for the settled form unless they say otherwise. H was searched throughout one sphere, of radius 3.5 Å about an O, so its forms lie at different places. At +1 it's a hydroxyl. At −1 it was searched as H⁻ on metal, and separately as a hydroxyl beside two electrons that metals trap within 4.2 Å of the H, and a level takes the lower of those in each method unless it says otherwise. That second search mostly began by drawing two metals together as the O between them made way. It had no learned potential, hops or settling, so how fast its form arises is unknown, and charge 0 wasn't started from it. A hop moves an O or H by over 1.5 Å to another site, or changes what an H is bonded to. It keeps any trapped electrons at every minimum and saddle on its way, and in r²SCAN has a barrier back of at least 0.15 eV. Its barrier is r²SCAN's highest saddle over the start, with no zero-point energy or correction for images. Where it has several, those within 0.1 eV of that one were tested too, and some lower ones, as where its prefactor is large. Its rate adds the waiting time over any of them that lengthens the wait by a quarter or more in some method. An untested one may still be the slowest. A rate is along that one way, and counts no time in any minimum but the start. A hop's end may fall further. A single hop may be undone, so these aren't the activation energies of diffusion. Climbing-image nudged elastic bands (NEBs) ran towards the likeliest neighbouring minima. A saddle was sought at each hump, and any that converged was relaxed down both sides, until saddles, or NEBs with no hump, joined the two ends, or a few rounds had run. The lowest hops found are given, with each sort of end in turn. Rates are from harmonic transition-state theory with quantum modes and no thermal expansion, times Skodje and Truhlar's tunnelling factor for a parabolic barrier. A prefactor is one saddle's rate divided by exp(−barrier/kT), so it includes the zero-point energy, which the barrier leaves out. Every method's rate has r²SCAN's prefactor, in which any other mode within 15 cm⁻¹ of zero counts as 15. The modes are the whole cell's, at the lower cutoff. Structures and charges are r²SCAN's. In, Ga and Zn count as bonded to O within 2.65, 2.35 and 2.5 Å, and to H within 2.45, 2.2 and 2.25. A bond to O is broken or made if it passes that by 0.15 Å on both sides. Coordinates are in Å from the O, the vacant site, the H or the middle of two H.", "film's_making": "The film is modelled by 8 cubic, periodic and stoichiometric cells of 168 atoms, with no surface and no hydrogen of their own. A learned potential cooled each from a melt, at 10 K/ps from 1,900 to 700 K, at no pressure. r²SCAN relaxed the cells to zero pressure, though a cube keeps a shear stress of about 1 GPa, and aged them: it put a vacancy (neutral, and +2) or a proton at each O, or a hydride beside each metal atom, relaxed, undid that and relaxed again, and kept any form that was over 0.04 eV lower with no O–O or metal–metal bond. A wider search can still find lower ones. A sputtered or ALD film isn't made so, and its structure may differ.", "known_errors": "At 34 sites r²SCAN's search was repeated with twice the effort and another seed. Of their 50 lowest barriers, 37 stayed within 0.05 eV. The rest moved by a median of 24%, and three several-fold, mostly as the defect began in another form. At the full cutoff and with opposite finite differences, 12 hops' r²SCAN prefactors moved by 0.08 of a decade (root mean square; 20%), but the harmonic approximation itself wasn't tested. Converged again in cells eight times as large, in r²SCAN at the lower cutoff, 61 barriers moved by 0.10 eV (root mean square; 12% of their mean), and most where the defect rearranges the film widely. Nine more had saddles whose filled level lay over r²SCAN's conduction edge or within 0.3 eV of it, and at least four of those ionised. Even with their electrons kept at the defect, the nine fell by 25% on average (17% in HSE06 at those structures), and two by over 75%. At the same structures, 31 r²SCAN barriers differed in VASP by 0.05 eV (root mean square; 6%). Against the RPA at the same structures, 36 barriers of defects with H were on average 12% lower in r²SCAN, and 7 to 8% in HSE06 and DD-PBE0, while HISS's scattered by 12%. For 24 of bare vacancies, the root mean square difference was 5% in HSE06 and DD-PBE0, 10% in r²SCAN and 14% in HISS. ", "lab_check": "We found no measurement of single hops in a film, or of H⁻'s, so only H⁺'s long-range diffusion was tested. For H⁺ in crystalline In₂O₃, HSE06's diffusivity at 450 °C was 6 times the measured one, within our bar of 30 times, but its activation energy was 44% (0.21 eV) too high, which misses our bar of 25%. In amorphous InGaZnO₄, HSE06's diffusivity (a geometric mean of eight cells) was off from four measured ones by a factor of 12 (from the logarithms' root mean square), within the bar of 30, being about 12 times too low at 100 °C and 19 times too high at 400. Its activation energy was 54% (0.44 eV) over the slope through those four, which misses the bar of 25%, and the other methods' were 46 to 68% over. The search was widened after the first comparison, in which HSE06 had a factor of 14 and 61%. The four are from one study, by way of a later paper's figure, of films rich in H whose ratio we took to be 1:1:1, and don't lie on one line: deuterium's slope up to 200 °C is 0.89 eV, and H's from 300 °C is 1.29. In crystalline ZnO, where we set no bar as measured slopes disagree, HSE06's diffusivity at 300 °C was about 85 times two measured ones, which traps may lower. Models of films' anneals and transistors' drift that were built on like calculations have missed their tests against measurements.", "cell": {"atoms": "In12 Ga36 Zn24 O96", "side_Å": 12.81, "film's_density_g/cm³": 5.48}, "site": "cell 2, site 112, an O that was chosen at random, apart from its cell's others", "charges": [{"charge": "+1", "start": {"hydrogen_is": "a hydroxyl", "hydrogen": [{"nearest_O_Å": 0.994, "next_O_Å": 1.65, "between_those_O_Å": 2.55, "nearest_O's_metals": "Ga at 1.93 Å (5 O), Zn at 2.21 Å (6 O), In at 2.23 Å (5 O)", "Bader_charge_e": 0.61}]}, "search": "33 relaxations at neighbouring places, 38 NEBs and 39 saddles", "hops": [{"hop": "the proton moves to another O", "saddles_on_the_way": 1, "H_moves_Å": [1.51], "film's_change": {"furthest_move": "O by 1.60 Å", "move_over_0.5_Å": "4 O", "bonds_broken": "1 Zn–O", "bonds_made": "1 In–O"}, "saddle": {"its_unstable_mode_moves_most": "O", "hydrogen": [{"nearest_O_Å": 0.981, "next_O_Å": 2.02, "between_those_O_Å": 2.78, "nearest_O's_metals": "Ga at 1.87 Å (4 O), Ga at 1.90 Å (4 O)", "Bader_charge_e": 0.64}], "moving_O's_metals": "Ga at 1.79 Å (4 O), Zn at 1.96 Å (4 O), In at 2.06 Å (5 O)", "atoms_within_3.5_Å_of_the_moving_O_xyz": "O 0.00 0.00 0.00; Ga 1.57 0.33 0.79; Zn -1.68 0.18 0.99; In -0.51 -0.22 -1.98; O -2.41 -0.56 -0.82; O 1.51 -1.28 1.80; O 1.41 1.80 1.86; O -1.63 2.00 1.51; O 0.63 1.43 -2.59; O 1.40 -0.99 -2.50; O 3.01 0.47 -0.32; O -2.01 -1.62 1.78; Zn -0.25 -1.67 2.65; Ga -0.02 2.86 1.40; Zn 2.52 0.70 -2.22; In 2.11 -2.70 0.35; Zn -2.62 -2.31 -0.03", "imaginary_wavenumber_cm⁻¹": 72}, "end": {"hydrogen_is": "a hydroxyl", "hydrogen": [{"nearest_O_Å": 0.984, "next_O_Å": 1.72, "between_those_O_Å": 2.57, "nearest_O's_metals": "In at 2.11 Å (5 O), In at 2.24 Å (5 O), Zn at 2.29 Å (5 O)", "Bader_charge_e": 0.61}]}, "end_over_the_start_eV": {"r²SCAN": -0.12, "HSE06": -0.06, "DD-PBE0": -0.03, "HISS": 0.05, "HSE06, relaxed": -0.06}, "barrier_eV": {"r²SCAN": 0.44, "HSE06": 0.45, "DD-PBE0": 0.45, "HISS": 0.44, "HSE06, relaxed": 0.45}, "barrier's_range_across_methods": {"eV": 0.01, "percent_of_their_mean": 3}, "zero-point_change_eV": -0.03, "rates": {"100 °C": {"prefactor_THz": 11.0, "log10_of_the_rate_per_second": {"r²SCAN": 7.1, "HSE06": 7.0, "DD-PBE0": 7.0, "HISS": 7.1, "HSE06, relaxed": 6.9}, "range_in_decades": 0.2, "H's_rate_over_D's": 1.1}, "250 °C": {"prefactor_THz": 10.0, "log10_of_the_rate_per_second": {"r²SCAN": 8.8, "HSE06": 8.7, "DD-PBE0": 8.7, "HISS": 8.8, "HSE06, relaxed": 8.6}, "range_in_decades": 0.1, "H's_rate_over_D's": 1.1}, "400 °C": {"prefactor_THz": 10.0, "log10_of_the_rate_per_second": {"r²SCAN": 9.7, "HSE06": 9.6, "DD-PBE0": 9.6, "HISS": 9.7, "HSE06, relaxed": 9.6}, "range_in_decades": 0.1, "H's_rate_over_D's": 1.0}}}, {"hop": "the proton moves to another O", "saddles_on_the_way": 3, "H_moves_Å": [4.26], "film's_change": {"furthest_move": "O by 1.57 Å", "move_over_0.5_Å": "3 O", "bonds_broken": "1 Zn–O", "bonds_made": "1 In–O"}, "saddle": {"its_unstable_mode_moves_most": "H", "hydrogen": [{"nearest_O_Å": 1.19, "next_O_Å": 1.24, "between_those_O_Å": 2.37, "nearest_O's_metals": "Ga at 1.83 Å (4 O), Zn at 2.01 Å (4 O), In at 2.20 Å (5 O)", "Bader_charge_e": 0.59}], "atoms_within_3.5_Å_of_the_moving_H_xyz": "H 0.00 0.00 0.00; O -0.38 0.92 0.65; O 0.19 -0.60 -1.07; In -1.14 1.05 -1.41; Ga 1.21 1.46 1.37; In 1.75 -1.56 0.94; O 1.16 -0.13 2.43; O 2.50 1.44 0.08; O -2.87 0.62 -0.14; Zn -2.07 1.26 1.69; O 0.26 2.51 -1.67; Ga 1.25 -1.58 -2.30; O 2.50 -1.82 -0.92; Zn -2.99 -1.17 0.60; O 0.18 -2.92 1.78; O -2.11 -2.70 -0.18; O -2.36 -0.52 2.44; Zn -0.57 -0.58 3.34; Zn 2.18 1.95 -1.84", "imaginary_wavenumber_cm⁻¹": 902}, "end": {"hydrogen_is": "a hydroxyl", "hydrogen": [{"nearest_O_Å": 0.969, "next_O_Å": 2.12, "between_those_O_Å": 2.57, "nearest_O's_metals": "Ga at 1.88 Å (4 O), Zn at 2.15 Å (5 O), In at 2.22 Å (5 O)", "Bader_charge_e": 0.56}]}, "end_over_the_start_eV": {"r²SCAN": 0.51, "HSE06": 0.55, "DD-PBE0": 0.57, "HISS": 0.6, "HSE06, relaxed": 0.55}, "barrier_eV": {"r²SCAN": 0.91, "HSE06": 0.93, "DD-PBE0": 0.95, "HISS": 0.99, "HSE06, relaxed": 0.92}, "barrier's_range_across_methods": {"eV": 0.08, "percent_of_their_mean": 9}, "zero-point_change_eV": -0.13, "rates": {"100 °C": {"prefactor_THz": 460.0, "log10_of_the_rate_per_second": {"r²SCAN": 2.4, "HSE06": 2.1, "DD-PBE0": 1.8, "HISS": 1.3, "HSE06, relaxed": 2.2}, "range_in_decades": 1.1, "H's_rate_over_D's": 4.7}, "250 °C": {"prefactor_THz": 130.0, "log10_of_the_rate_per_second": {"r²SCAN": 5.3, "HSE06": 5.1, "DD-PBE0": 4.9, "HISS": 4.5, "HSE06, relaxed": 5.2}, "range_in_decades": 0.8, "H's_rate_over_D's": 2.9}, "400 °C": {"prefactor_THz": 70.0, "log10_of_the_rate_per_second": {"r²SCAN": 7.0, "HSE06": 6.9, "DD-PBE0": 6.7, "HISS": 6.4, "HSE06, relaxed": 6.9}, "range_in_decades": 0.6, "H's_rate_over_D's": 2.3}}}], "notes": ["The search ended while the defect was still finding lower forms, so few of this one's hops were tried."]}, {"charge": "−1", "start": {"hydrogen_is": "H on metal", "hydrogen": [{"nearest_O_Å": 2.514, "its_metals": "Zn at 1.63 Å (3 O), Ga at 1.80 Å (4 O)", "Bader_charge_e": -0.46}]}, "search": "22 relaxations at neighbouring places, 14 NEBs and 21 saddles", "ionising": "It can give electrons to the conduction band, as it becomes a hydroxyl. In r²SCAN the lowest such way found has its top 1.33 eV over the start. That is only an upper bound, and has no rate, since the band lies well over its true edge at this k-point.", "hops": [{"hop": "H moves among the metals", "saddles_on_the_way": 1, "H_moves_Å": [3.42], "film's_change": {"furthest_move": "O by 1.20 Å", "move_over_0.5_Å": "5 O", "bonds_broken": "1 Ga–O and 1 Zn–O", "bonds_made": "2 Ga–O and 2 Zn–O"}, "saddle": {"its_unstable_mode_moves_most": "H", "hydrogen": [{"nearest_O_Å": 2.113, "its_metals": "Ga at 1.60 Å (3 O), Zn at 2.23 Å (4 O)", "Bader_charge_e": -0.42}], "atoms_within_3.5_Å_of_the_moving_H_xyz": "H 0.00 0.00 0.00; Ga -1.10 0.31 -1.12; O -0.46 -2.03 0.35; Zn 0.89 -1.23 1.64; Ga 0.27 1.99 0.98; O -1.07 2.04 -0.37; Zn 1.00 -1.30 -1.99; O 0.82 0.78 2.36; O 0.02 0.20 -2.61; O -2.04 0.34 2.11; O 1.82 2.41 0.15; O 1.95 -2.27 -0.65; In -2.11 -1.69 1.54; O -2.73 0.01 -1.92", "imaginary_wavenumber_cm⁻¹": 54}, "end": {"hydrogen_is": "H on metal", "hydrogen": [{"nearest_O_Å": 2.388, "its_metals": "Ga at 1.56 Å (3 O), In at 1.97 Å (5 O)", "Bader_charge_e": -0.43}]}, "end_over_the_start_eV": {"r²SCAN": 0.44, "HSE06": 0.52, "DD-PBE0": 0.53, "HISS": 0.57, "HSE06, relaxed": 0.52}, "barrier_eV": {"r²SCAN": 1.26, "HSE06": 1.32, "DD-PBE0": 1.35, "HISS": 1.47, "HSE06, relaxed": 1.33}, "barrier's_range_across_methods": {"eV": 0.22, "percent_of_their_mean": 16}, "zero-point_change_eV": -0.04, "rates": {"100 °C": {"prefactor_THz": 3.2, "log10_of_the_rate_per_second": {"r²SCAN": -4.5, "HSE06": -5.4, "DD-PBE0": -5.8, "HISS": -7.4, "HSE06, relaxed": -5.4}, "range_in_decades": 2.9, "H's_rate_over_D's": 1.0}, "250 °C": {"prefactor_THz": 2.6, "log10_of_the_rate_per_second": {"r²SCAN": 0.3, "HSE06": -0.3, "DD-PBE0": -0.6, "HISS": -1.8, "HSE06, relaxed": -0.4}, "range_in_decades": 2.1, "H's_rate_over_D's": 1.0}, "400 °C": {"prefactor_THz": 2.3, "log10_of_the_rate_per_second": {"r²SCAN": 2.9, "HSE06": 2.5, "DD-PBE0": 2.2, "HISS": 1.3, "HSE06, relaxed": 2.4}, "range_in_decades": 1.6, "H's_rate_over_D's": 1.0}}}, {"hop": "from H on metal to a hydroxyl", "saddles_on_the_way": 1, "H_moves_Å": [2.15], "film's_change": {"furthest_move": "O by 0.65 Å", "move_over_0.5_Å": "1 O and 1 Zn", "bonds_broken": "1 Ga–O", "bonds_made": "1 Zn–O"}, "saddle": {"its_unstable_mode_moves_most": "H", "hydrogen": [{"nearest_O_Å": 1.313, "next_O_Å": 2.59, "between_those_O_Å": 3.02, "nearest_O's_metals": "Ga at 1.87 Å (4 O), Ga at 1.97 Å (5 O), Zn at 2.43 Å (5 O)", "its_metals": "Ga at 1.75 Å (3 O), Zn at 1.91 Å (4 O)", "Bader_charge_e": -0.02}], "atoms_within_3.5_Å_of_the_moving_H_xyz": "H 0.00 0.00 0.00; O -0.03 0.44 1.24; Ga -0.39 1.08 -1.32; Zn 0.25 -1.65 -0.92; Ga -1.61 -0.67 1.61; Ga 1.82 0.45 1.49; O -1.03 -2.32 0.52; O -1.05 2.51 -0.31; O 1.15 1.76 -2.01; O -2.94 -0.52 0.27; O 3.18 0.48 0.21; O 2.21 -2.40 -0.14; Zn 2.76 0.77 -1.67; Zn -0.63 2.73 1.80; O -1.74 1.01 -2.65; O -1.62 -1.95 -2.34", "imaginary_wavenumber_cm⁻¹": 1174}, "end": {"hydrogen_is": "a hydroxyl", "hydrogen": [{"nearest_O_Å": 1.006, "next_O_Å": 2.56, "between_those_O_Å": 2.82, "nearest_O's_metals": "Ga at 1.92 Å (4 O), Ga at 2.08 Å (5 O), Zn at 2.46 Å (5 O)", "Bader_charge_e": 0.44}], "trapped_electrons": {"of_the_highest_filled_level": "Zn with 3 O has 17% (and gains 0.44 e), Ga with 3 O has 17% (and gains 0.68 e)", "closest_of_those_metals": "Zn–Ga at 2.59 Å, against 3.30 in the perfect film"}}, "end_over_the_start_eV": {"r²SCAN": 1.32, "HSE06": 1.31, "DD-PBE0": 1.37, "HISS": 1.54, "HSE06, relaxed": 1.31}, "barrier_eV": {"r²SCAN": 1.59, "HSE06": 1.64, "DD-PBE0": 1.72, "HISS": 1.91, "HSE06, relaxed": 1.64}, "barrier's_range_across_methods": {"eV": 0.32, "percent_of_their_mean": 19}, "zero-point_change_eV": -0.08, "rates": {"100 °C": {"prefactor_THz": 320.0, "log10_of_the_rate_per_second": {"r²SCAN": -6.9, "HSE06": -7.7, "DD-PBE0": -8.7, "HISS": -11.2, "HSE06, relaxed": -7.7}, "range_in_decades": 4.3, "H's_rate_over_D's": 2.9}, "250 °C": {"prefactor_THz": 130.0, "log10_of_the_rate_per_second": {"r²SCAN": -1.2, "HSE06": -1.7, "DD-PBE0": -2.4, "HISS": -4.3, "HSE06, relaxed": -1.7}, "range_in_decades": 3.1, "H's_rate_over_D's": 2.0}, "400 °C": {"prefactor_THz": 88.0, "log10_of_the_rate_per_second": {"r²SCAN": 2.1, "HSE06": 1.6, "DD-PBE0": 1.1, "HISS": -0.3, "HSE06, relaxed": 1.6}, "range_in_decades": 2.4, "H's_rate_over_D's": 1.7}}}]}], "note_on_the_runs": "A run of rough relaxations has up to four, with the time of all and the steps of the longest.", "run_times": ["rough r²SCAN relaxations of a search, in our DFT code, 11 runs (169 atoms): 145 to 628 s each on 8 vCPUs (AMD EPYC).", "rough r²SCAN bands, with their saddles and descents, in our DFT code, 52 runs (169 atoms): 194 to 3,226 s each on 8 vCPUs (AMD EPYC, Intel Xeon).", "rough r²SCAN relaxations of a search, in our DFT code, 4 runs (169 atoms): 378 to 679 s each on 4 vCPUs (AMD EPYC, Intel Xeon).", "r²SCAN saddle search and single point, in our DFT code, 5 runs (169 atoms): 175 to 285 s each on 8 vCPUs (AMD EPYC).", "single points in HSE06, DD-PBE0, HISS, with the search for lower states, in our DFT code, 4 runs (169 atoms): 46 to 56 s each on one H100.", "HSE06 saddle search and single point, in our DFT code, 2 runs (169 atoms): 32 s each on one H100.", "r²SCAN relaxation and single point, in our DFT code, 4 runs (169 atoms): 157 to 212 s each on 8 vCPUs (AMD EPYC).", "HSE06 relaxation and single point, in our DFT code, 2 runs (169 atoms): 23 s each on one H100.", "the whole cell's rough r²SCAN force constants, by finite differences, in our DFT code, 5 runs (169 atoms): 175 to 252 s each on one H100.", "single points in HSE06, DD-PBE0, HISS, with the search for lower states, in our DFT code, 4 runs (169 atoms): 37 to 66 s each on one H200.", "HSE06 saddle search and single point, in our DFT code, 2 runs (169 atoms): 27 to 44 s each on one H200.", "HSE06 relaxation and single point, in our DFT code, 2 runs (169 atoms): 20 to 24 s each on one H200.", "the whole cell's rough r²SCAN force constants, by finite differences, in our DFT code, 3 runs (169 atoms): 167 to 190 s each on one H200.", "single points in r²SCAN, HSE06, DD-PBE0, HISS, with the search for lower states, in our DFT code, 4 runs (169 atoms): 42 to 76 s each on one H100."]}